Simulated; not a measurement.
{"title": "The residual resistivity of Al3Ti (D022) with Ti on sites of Al, 6.2 for each 100 of all its sites, which is 8% of its Al sites", "composition, at.%": {"Ti": 31.2, "Al": 68.8}, "the perfect crystal": "Al3Ti (D022), I4/mmm (139)", "series": ["The residual resistivity of Al3Ti (D022) with Ti on sites of Al", "The residual resistivity of Al3Ti (D022) with defects, about 6 for each 100 of all the crystal's sites", "The residual resistivity of aluminides with the other element on sites of Al, about 6 for each 100 of all the crystal's sites"], "method": "The Kubo–Greenwood formula, summed by our own script on the levels and velocities of plane-wave PAW DFT in VASP 6.6.1, in PBEsol, r²SCAN and LDA, all on structures that PBEsol relaxed at 400 eV on 2×2×2 k-points. Each method has one self-consistent run on each cell, on 8 other inequivalent k-points, at 400 eV, with a Gaussian smearing of 0.1 eV and the PBE PAW datasets Al and Ti_pv. The moments are collinear and began parallel, but were free to turn over, and no other magnetic order was tried. Each spin's resistivity is fitted alone, and the two are combined in parallel, as if no spin flipped. PBEsol comes first, since r²SCAN tends to overestimate metals' moments. Since weak moments are easily lost, each run's charge first settled without spin, and moments of 1.2 μB on each Ti then had 20 steps of plain mixing, before Pulay's. The atoms' relaxation had no spin. The perfect crystal was run without spin. A periodic cell conducts perfectly by itself, so each one's conductivity, as a mean over directions, was summed with an added scattering rate η of 0.1 to 0.5 eV (a Lorentzian's half width), and fitted to 1/(ρ + aη) + cη. The result is the cells' mean ρ, and the extrapolation is our own. The atoms are at rest, so it leaves out phonons, as well as grain boundaries, surfaces, spin–orbit coupling and localisation beyond the cell.", "structures found by": "Three supercells of different shapes each had 48 Ti and 144 Al sites. In each, 12 random Al atoms were replaced by Ti. Each cell was shaken and relaxed on the learned potential PET-MAD, and PBEsol then relaxed its atoms and its cell. The disorder is frozen in, and wasn't annealed. We didn't calculate whether the crystal would hold so much, or would hold it in this form, so a real film may instead have other defects, clusters or a second phase.", "our tests": "We compared about 680 of our results with about 3 defects for each 100 sites, in PBEsol, with the dilute limit by another method and program, which they needn't match exactly. In hosts with ample carriers, about 530 defects with no spin gave a median of 0.99 times that limit, with four fifths between 0.78 and 1.22 times, and all between 0.3 and 2.5. Another 70 weak scatterers, whose limit is under 5 µΩ·cm, gave 0.8 to 2.3 times, and 34 that were run with spin 0.2 to 1.9. In semimetals and other hosts with few carriers, 46 gave 0.1 to 3.3 times. That leaves out the cases that we call unresolved and ten whose guests lay in another place, and no larger amount was compared. The functionals share these errors, so their spread is no bound on them.", "lab check": "This method narrowly passed its lab check on crystals. r²SCAN (or PBEsol, for three with moments) was off by a factor of 1.32 on average, where our limit for passing is 1.35, against the measured residual resistivities of 21 crystals with 2 to 26% of vacancies or solutes. It gave 0.6 to 1.3 times the measured value, but 3.5 times for one nitride whose perfect crystal is unstable. It put in the right order all ten pairs that differ only in amount, and whose measured values differ by over 20%. None had interstitials or exchanged atoms, and none was of NiAl, TiN, Ru, Mo, Rh or Ir.", "doubts": ["Its moments began parallel, and its electrons' spins never flip. Unaligned moments or spin–orbit coupling could raise the value. r²SCAN tends to overestimate metals' moments."], "results": {"PBEsol": {"the residual resistivity, in µΩ·cm": 139, "the same from each cell alone, µΩ·cm": [142, 122, 154], "the same from η of 0.2 to 0.6 eV, µΩ·cm": 146, "the same for each spin alone, along the starting moments and against them, as a mean over the cells with spin, µΩ·cm": [280, 280], "the same for the perfect crystal, which should give zero, µΩ·cm": 2.6, "states at the Fermi level, per eV and atom": 0.58, "the perfect crystal's states there": 0.42, "mean and largest size of an atom's moment, μB": [0.0, 0.02], "each cell's net moment and the sum of its atoms' moments' sizes, μB": [[0.0, 0.0], [0.0, 0.0], [0.0, 0.0]]}, "r²SCAN": {"the residual resistivity, in µΩ·cm": 133, "the same from each cell alone, µΩ·cm": [132, 117, 151], "the same from η of 0.2 to 0.6 eV, µΩ·cm": 140, "the same for each spin alone, along the starting moments and against them, as a mean over the cells with spin, µΩ·cm": [280, 260], "the same for the perfect crystal, which should give zero, µΩ·cm": 2.1, "states at the Fermi level, per eV and atom": 0.5, "the perfect crystal's states there": 0.4, "mean and largest size of an atom's moment, μB": [0.04, 0.55], "each cell's net moment and the sum of its atoms' moments' sizes, μB": [[7.2, 8.0], [5.5, 6.4], [7.0, 7.5]]}, "LDA": {"the residual resistivity, in µΩ·cm": 141, "the same from each cell alone, µΩ·cm": [144, 124, 157], "the same from η of 0.2 to 0.6 eV, µΩ·cm": 147, "the same for each spin alone, along the starting moments and against them, as a mean over the cells with spin, µΩ·cm": [280, 280], "the same for the perfect crystal, which should give zero, µΩ·cm": 2.7, "states at the Fermi level, per eV and atom": 0.59, "the perfect crystal's states there": 0.43, "mean and largest size of an atom's moment, μB": [0.0, 0.0], "each cell's net moment and the sum of its atoms' moments' sizes, μB": [[0.0, 0.0], [0.0, 0.0], [0.0, 0.0]]}}, "the methods' range, as % of their mean": 6, "the resistivity over the number of defects for each 100 of all the sites, µΩ·cm": {"PBEsol": 22, "r²SCAN": 21, "LDA": 23}, "each element's rough share of the states at the Fermi level within the atoms' spheres, in PBEsol, %": {"Ti": 93, "Al": 7}, "the relaxed cells, in PBEsol": {"density, g/cm³": 3.54, "the perfect crystal's density, g/cm³": 3.43, "swelling over the perfect crystal with as many sites, % by volume (unsure by 0.5 points or more)": 1.0, "the largest principal strain of any cell against the perfect crystal, at equal volumes, % (unsure by up to 2 points)": 1.1, "rms move of the atoms from their sites, Å": 0.04, "shortest and typical distance from an atom of the first element to the nearest of the second, Å": {"Ti–Ti": [2.68, 2.82], "Ti–Al": [2.65, 2.7], "Al–Al": [2.68, 2.72]}}, "the first cell": {"vectors, Å": [[-7.708, 7.683, -8.483], [3.859, 11.545, 8.498], [11.562, 3.842, -8.483]], "atoms, Å": [["Al", 3.88, 11.52, -12.73], ["Al", 3.87, 13.46, -14.85], ["Al", -5.77, 7.69, -6.36], ["Al", -1.94, 9.64, -8.49], ["Al", 0.03, 9.61, -10.65], ["Al", -3.85, 7.71, -4.28], ["Al", -3.86, 9.64, -6.36], ["Al", 9.65, 9.6, -8.48], ["Al", -1.91, 7.7, -2.11], ["Al", 0.0, 5.8, -2.11], ["Al", -0.01, 7.71, -4.3], ["Al", 0.01, 9.63, -6.36], ["Al", 1.94, 7.71, -6.35], ["Al", 1.95, 9.61, -8.49], ["Al", 1.96, 11.53, -10.63], ["Al", 3.89, 9.59, -10.6], ["Al", 3.87, 15.36, -12.7], ["Al", 11.56, 9.62, -6.34], ["Al", 1.92, 3.86, 2.13], ["Al", 1.91, 5.8, 0.02], ["Al", 1.91, 7.71, -2.11], ["Al", 3.82, 5.8, -2.1], ["Al", 3.83, 7.71, -4.22], ["Al", 3.84, 9.61, -6.36], ["Al", 5.78, 7.68, -6.36], ["Al", 5.78, 9.61, -8.47], ["Al", 5.8, 11.51, -10.62], ["Al", 7.7, 9.6, -10.62], ["Al", -3.87, 11.54, -4.22], ["Al", -3.86, 13.45, -6.32], ["Al", -1.92, 11.53, -6.35], ["Al", 5.75, 5.77, 0.0], ["Al", 5.74, 7.68, -2.09], ["Al", 7.73, 5.8, -2.14], ["Al", 7.75, 7.69, -4.24], ["Al", 7.73, 9.6, -6.37], ["Al", 9.65, 7.68, -6.36], ["Al", 1.94, 13.45, -8.48], ["Al", 1.95, 15.35, -10.59], ["Al", 3.89, 13.44, -10.59], ["Al", -1.91, 9.6, 0.02], ["Al", -1.92, 11.51, -2.12], ["Al", 0.0, 9.61, -2.12], ["Al", 0.01, 11.53, -4.23], ["Al", -0.01, 13.45, -6.37], ["Al", 1.93, 11.53, -6.36], ["Al", 11.56, 11.54, -4.19], ["Al", -0.01, 9.61, 2.15], ["Al", 1.9, 7.69, 2.18], ["Al", 1.9, 9.62, 0.04], ["Al", 1.92, 11.53, -2.11], ["Al", 3.84, 9.64, -2.09], ["Al", 3.87, 11.56, -4.26], ["Al", 3.85, 13.44, -6.35], ["Al", 5.8, 13.42, -8.47], ["Al", 5.79, 15.35, -10.56], ["Al", 7.7, 13.43, -10.6], ["Al", 5.79, 19.23, -10.57], ["Al", -3.86, 13.45, -2.11], ["Al", 3.84, 9.63, 2.17], ["Al", -1.92, 15.39, -6.33], ["Al", 5.77, 9.61, 0.01], ["Al", 5.79, 11.53, -2.09], ["Al", 7.7, 11.51, -4.21], ["Al", 7.73, 13.44, -6.35], ["Al", 9.63, 11.53, -6.33], ["Al", -0.01, 15.37, -4.24], ["Al", 0.0, 17.3, -6.32], ["Al", 1.94, 15.38, -6.36], ["Al", 1.92, 17.31, -8.45], ["Al", 9.63, 11.54, -2.1], ["Al", 3.84, 17.29, -10.53], ["Al", -1.94, 13.43, -0.01], ["Al", -1.93, 15.36, -2.15], ["Al", 0.0, 13.43, -2.13], ["Al", 11.56, 15.4, -4.2], ["Al", 0.0, 13.45, 2.12], ["Al", 1.9, 11.54, 2.15], ["Al", 1.9, 13.45, 0.01], ["Al", 1.92, 15.36, -2.12], ["Al", 3.86, 13.43, -2.11], ["Al", 3.86, 15.37, -4.24], ["Al", 3.85, 17.31, -6.38], ["Al", 5.79, 15.36, -6.38], ["Al", 5.81, 21.16, -8.46], ["Al", 13.5, 15.4, -2.1], ["Al", 3.85, 9.63, 6.35], ["Al", 3.84, 11.52, 4.26], ["Al", 3.85, 13.46, 2.13], ["Al", 5.77, 11.52, 2.14], ["Al", 5.79, 13.44, 0.03], ["Al", 5.79, 15.37, -2.11], ["Al", 7.74, 13.45, -2.12], ["Al", 7.73, 15.37, -4.23], ["Al", 7.73, 17.29, -6.38], ["Al", 9.65, 15.36, -6.35], ["Al", -1.91, 17.3, 0.0], ["Al", 5.78, 11.56, 6.37], ["Al", -0.02, 17.3, -2.11], ["Al", 7.7, 11.55, 4.23], ["Al", 9.63, 13.47, 0.07], ["Al", 9.64, 15.38, -2.09], ["Al", 11.54, 13.48, -2.09], ["Al", 3.87, 19.22, -4.27], ["Al", 3.88, 21.17, -6.32], ["Al", 5.8, 19.22, -6.37], ["Al", 11.56, 19.21, -4.24], ["Al", -3.85, 5.76, -6.42], ["Al", 1.9, 15.39, 2.08], ["Al", 1.91, 19.24, -2.1], ["Al", 3.87, 17.3, -2.12], ["Al", 9.66, 5.77, -8.51], ["Al", -1.9, 3.86, -2.14], ["Al", 0.0, 1.94, -2.12], ["Al", 0.0, 3.88, -4.28], ["Al", 5.77, 15.39, 2.14], ["Al", 1.91, 5.75, -8.46], ["Al", 1.95, 7.67, -10.61], ["Al", 7.73, 17.29, -2.09], ["Al", 7.74, 19.21, -4.24], ["Al", 7.74, 21.15, -6.36], ["Al", 9.65, 19.22, -6.36], ["Al", 1.91, 1.95, 0.01], ["Al", 1.91, 3.87, -2.13], ["Al", 3.83, 1.94, -2.12], ["Al", 3.86, 3.83, -4.23], ["Al", 3.83, 5.75, -6.35], ["Al", 5.78, 3.85, -6.34], ["Al", 5.81, 5.76, -8.49], ["Al", 5.78, 7.68, -10.61], ["Al", 7.73, 5.77, -6.33], ["Al", 1.96, 11.55, -14.83], ["Ti", -7.68, 7.68, -8.48], ["Ti", 9.6, 13.47, 4.25], ["Ti", 5.77, 3.88, -2.13], ["Ti", -3.89, 7.72, -8.47], ["Ti", -1.94, 7.7, -6.41], ["Ti", -1.92, 5.79, -4.3], ["Ti", 0.02, 7.7, -8.46], ["Ti", 2.01, 9.57, -12.73], ["Ti", 0.02, 3.87, 0.01], ["Ti", 1.9, 5.8, -4.24], ["Ti", 3.85, 7.67, -8.48], ["Ti", 5.78, 9.61, -12.75], ["Ti", 3.83, 3.88, 0.0], ["Ti", 5.73, 5.79, -4.21], ["Ti", 7.73, 7.66, -8.5], ["Ti", 2.01, 13.47, -12.73], ["Ti", -1.93, 9.63, -4.24], ["Ti", 0.01, 11.55, -8.54], ["Ti", 0.0, 7.69, 0.03], ["Ti", 1.94, 9.64, -4.22], ["Ti", 3.86, 11.53, -8.48], ["Ti", 5.81, 11.52, -6.36], ["Ti", 5.78, 13.47, -12.71], ["Ti", 5.73, 17.27, -12.68], ["Ti", 5.8, 17.28, -8.45], ["Ti", 3.82, 7.71, 0.08], ["Ti", 3.85, 7.7, 4.22], ["Ti", 5.8, 9.62, -4.22], ["Ti", 7.71, 9.56, -2.1], ["Ti", 7.71, 11.51, -8.47], ["Ti", 7.7, 7.69, 0.01], ["Ti", 9.66, 9.6, -4.2], ["Ti", -1.9, 13.41, -4.23], ["Ti", -0.01, 11.53, 0.01], ["Ti", 1.91, 13.47, -4.23], ["Ti", 3.85, 15.32, -8.47], ["Ti", 1.88, 9.64, 4.27], ["Ti", 3.81, 11.53, 0.04], ["Ti", 5.79, 13.46, -4.26], ["Ti", 7.75, 15.34, -8.49], ["Ti", -1.91, 17.32, -4.2], ["Ti", 7.73, 11.51, 0.03], ["Ti", 7.69, 13.47, 2.14], ["Ti", 9.61, 11.57, 2.13], ["Ti", 9.66, 13.46, -4.23], ["Ti", 11.56, 11.59, 0.05], ["Ti", -0.07, 15.31, -0.03], ["Ti", 1.94, 17.3, -4.22], ["Ti", 1.9, 17.29, -0.08], ["Ti", 1.93, 13.47, 4.26], ["Ti", 3.87, 15.35, 0.0], ["Ti", -0.02, 5.79, -6.4], ["Ti", 5.81, 17.29, -4.24], ["Ti", 7.76, 19.25, -8.49], ["Ti", 5.75, 13.45, 4.25], ["Ti", 7.71, 15.38, 0.03], ["Ti", 9.64, 17.3, -4.24], ["Ti", 11.58, 17.33, -2.12], ["Ti", 11.6, 15.42, 0.01], ["Ti", 0.04, 11.57, -12.68]]}, "run_times": ["relaxations with the learned potential PET-MAD, and not DFT, 4 runs (192 atoms): 26 to 29 s each on 4 vCPUs (AMD EPYC, Intel Xeon).", "PBEsol relaxation, in VASP, 4 runs (192 atoms): 343 to 1,483 s each on 32 vCPUs (AMD EPYC).", "r²SCAN single point with optical matrix elements, in VASP, 6 runs (192 atoms): 886 to 13,982 s each on 32 vCPUs (AMD EPYC, Intel Xeon).", "PBEsol single point with optical matrix elements, in VASP, 6 runs (192 atoms): 822 to 6,213 s each on 32 vCPUs (AMD EPYC, Intel Xeon).", "LDA single point with optical matrix elements, in VASP, 6 runs (192 atoms): 709 to 9,576 s each on 32 vCPUs (AMD EPYC, Intel Xeon)."]}